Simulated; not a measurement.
{"formula": "Ge4SeS3", "space_group": "Pm", "property": "quasiparticle band gap", "method": {"name": "G₀W₀ from r²SCAN, without phonons or spin–orbit coupling, but for the values that name the coupling", "program": "dft", "known_error": "In our tests on 44 semiconductors without heavy atoms, none an oxide, G₀W₀ from r²SCAN missed the measured band gap by 0.15 eV on average, and was more often too wide."}, "notes": ["For the gap with spin–orbit coupling, each band edge is moved as the coupling moves it in r²SCAN.", "The DFT code gives the quasiparticle levels, and our own scripts extrapolate them in plane waves and k-points and interpolate them onto a denser mesh of k-points.", "Coordinates of k are in the reciprocal axes of the conventional cell."], "caution": "The crystal's structure or ground state is in some doubt; see the notes after the results.", "structure": {"cell": {"a": 4.626, "b": 3.655, "c": 10.96, "beta": 90.07}, "sites": [["Ge", "1a", 0, 0, 0], ["Ge", "1a", 0.4955, 0, 0.3824], ["Ge", "1b", -0.0785, 0.5, 0.4843], ["Ge", "1b", 0.4126, 0.5, 0.8984], ["Se", "1a", 0.7201, 0, 0.8028], ["S", "1a", 0.2169, 0, 0.5641], ["S", "1b", 0.1998, 0.5, 0.3031], ["S", "1b", 0.6994, 0.5, 0.0768]], "relaxed_in": "r²SCAN+rVV10", "starting_structure": "a calculated one from the Open Quantum Materials Database"}, "values": {"band_gap_eV": 1.28, "gap_type": "indirect, but nearly direct", "valence_top_at": "near k = (0.41, 0, 0.1)", "conduction_bottom_at": "near k = (0.46, 0, 0.05)", "least_direct_gap_eV": 1.33, "least_direct_gap_at": "near k = (0.43, 0, 0.07)", "numerical_error_eV": 0.07, "quasiparticle_weight_at_valence_top": 0.76, "quasiparticle_weight_at_conduction_bottom": 0.77, "gap_between_the_same_states_in_r²SCAN_eV": 0.82, "gap_between_the_same_states_with_bare_exchange_eV": 4.8, "band_gap_with_spin_orbit_eV": 1.26, "least_direct_gap_with_spin_orbit_eV": 1.31}, "ground_state": {"method": "r²SCAN+rVV10", "program": "dft", "energy_above_hull_meV_per_atom": 74, "band_gap_eV": 0.8, "magnetic_order": "none"}, "notes_on_the_results": {"notes": ["G₀W₀ starts from r²SCAN without rVV10, whose gap on this structure is 0.82 eV.", "At their nearest, the two edges' k-points lie 0.07 Å⁻¹ apart.", "Other k-points, in another valley or along a flat band, lie so near an edge in energy that whether the gap is direct is too close to tell. Taken at face value, the conduction band is 0.03 eV higher at the zone-boundary point k = (0.5, 0, −0.5) than at a point near k = (0.46, 0, 0.05).", "On 64 k-points, with the screening and the empty bands cut off at 100 eV, G₀W₀'s gap is an unconverged 1.14 eV. Extrapolating the mesh, from 30 and 64 points, changes that by +0.04 eV. Extrapolating the basis, by runs with harder PAW files and cutoffs of up to 260 eV on a coarser mesh, and by a remainder that is fitted to higher cutoffs in small cells, changes it by +0.10 eV. An edge lies between the mesh's points, where the correction is interpolated. The numerical error is about ±0.07 eV, mostly from the basis.", "The remaining notes are on the crystal's structure and ground state.", "The crystal's relaxation moved far from the starting structure."]}, "run_times": {"this_property": ["G₀W₀@r²SCAN quasiparticle energies with their ground state, 4 runs (8 atoms): from 14 s (6 k-points, 466 bands, 100 eV screening cutoff) to 72 s (6 k-points, 937 bands, 165 eV screening cutoff) on 4 vCPUs (AMD EPYC), summing to 2.8 min.", "G₀W₀@r²SCAN quasiparticle energies with their ground state, 2 runs (8 atoms): 38 s (64 k-points, 466 bands, 100 eV screening cutoff) and 82 s (6 k-points, 1,809 bands, 260 eV screening cutoff) on 16 vCPUs (AMD EPYC).", "r²SCAN+rVV10 single point with band energies, 2 runs (8 atoms, 120 k-points): 10 s (bands at 5 k-points) and 16 s (bands at 29 k-points) on 4 vCPUs (AMD EPYC).", "r²SCAN single point, 2 runs (8 atoms): 6 s (60 k-points) and 19 s (192 k-points) on 4 vCPUs.", "r²SCAN single point with band energies (8 atoms, 120 k-points, bands at 219 k-points): 14 s on 16 vCPUs (AMD EPYC).", "r²SCAN single point with band energies, 3 runs (8 atoms, 120 k-points): from 9 s (bands at 10 k-points) to 14 s (bands at 49 k-points) on 4 vCPUs (AMD EPYC), summing to 34 s.", "r²SCAN+SOC single point with band energies (8 atoms, 80 k-points, with a search for the band edges over many further k-points): 19 s on 16 vCPUs (AMD EPYC).", "r²SCAN single point with band energies (8 atoms, 120 k-points, bands at 5 k-points): 13 s on 4 vCPUs (AMD EPYC).", "Together these used 58 vCPU-minutes."]}}